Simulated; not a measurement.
{"title": "A matched pair for the selective deposition of Ru: Ru(tmm)(CO)₃, with SiMe₃(NMe₂) as the inhibitor, on Ru(0001) and on H-terminated Si₃N₄", "precursor": "Ru(tmm)(CO)₃ [tricarbonyl(trimethylenemethane)ruthenium]", "inhibitor": "SiMe₃(NMe₂) [(dimethylamino)trimethylsilane]", "co-reactant": "H₂ [hydrogen]", "series": ["Selective deposition: Ru(tmm)(CO)₃ [tricarbonyl(trimethylenemethane)ruthenium], after SiMe₃(NMe₂) [(dimethylamino)trimethylsilane], on two surfaces. The first is bare Ru(0001), and the second is each member in turn"], "method": "Plane-wave PAW DFT, on periodic slabs. Learned potentials quenched any glass and proposed the poses and paths, and r²SCAN+rVV10 refined the lowest, so it gives the structures, bond lengths and charges. The other functionals' energies are single points on those structures, with hybrids only where the slab has a gap. A lower pose or path may exist, and only a few sorts of first reaction were searched. On a layer those were up to three sorts at what is left of the surface, and one attack on the inhibitor.", "known_errors": "Such calculations failed our test of whether they predict a measured selectivity. A kinetic rule, which we fixed beforehand, turned their energies into a call of growth on one surface, on the other, or with no selectivity. It was right for 22 of 50 published cases (44%), where always saying “no selectivity” is right for 25. Of the 25 selective cases it got 6 and had 3 backwards, and it called 9 of the other 25 selective. Where all the functionals agreed it was right for 19 of 38. On 24 further cases it got 11, as does that same guess. This tests the slabs, the energies and that rule together, and says nothing of any one energy's accuracy. The simpler comparisons of rates that are given here weren't tested themselves, and neither they nor the methods' agreement should be read as a forecast of whether or where a film grows. Each surface is one small, ideal patch, which is taken to stay as it is. A rate is that of the most reactive site that was found, however scarce, so a face with few such sites can seem as reactive as one with many. Steps, grain boundaries, dirt, later reactions, the precursor's decomposition in the gas and the growth of nuclei are left out, so a ratio of first steps' rates isn't a film's selectivity. This method's transition states missed our check against measurements: r²SCAN+rVV10 put 18 of 19, mostly of small molecules on silicon and metals, lower against the gas than experiments do, and was off by 0.38 eV on average (76% of their mean size, or 3.7 decades in a rate at 250 °C), and rev-vdW-DF2 by 0.30 eV (59%). A second check judged r²SCAN+rVV10's mean errors by pass marks that we fixed beforehand. Its measurements are mostly of small molecules, and its desorptions mostly of weakly bound ones, near 200 K. The 55 free-energy barriers to desorption from metals were 22% off, mostly too high, which passes, but is no better than guessing one value for all (rev-vdW-DF2 was 30% off, mostly too low, and misses). Without Au and Ag r²SCAN+rVV10's error is 32%, which would miss. The 31 on bare oxides and graphite were 18% off, which passes (rev-vdW-DF2 was 29% off, and misses). The 20 prefactors of desorption were 1.5 decades off, mostly too high, which only just passes, but is no better than guessing one value for all. The 16 free-energy barriers to a first reaction on metals were 26% off, mostly too low, which misses (rev-vdW-DF2 was 26% off, mostly too low, and misses). The 14 free-energy barriers to a layer's decomposition on metals were 51% off, mostly too high, which misses, and is no better than guessing one value for all (rev-vdW-DF2 was 50% off, and misses). The worst was four times too high, in a perfect layer that left its fragments no free site, and 3 more layers gave no value. The 10 chances that a precursor reacts at a collision were 4.2 decades off, too high in 8, which misses, and is no better than guessing one value for all (rev-vdW-DF2 was 4.0 decades off, too high in 8, and misses). About half of those references are our estimates from the dose that saturates a face, whereas the calculation is for its best site. The 12 chances that H₂ or CH₄ reacts at a collision with a metal were 1.6 decades off, too high in 12, which passes (rev-vdW-DF2 was 1.0 decades off, too high in 10, and passes). The 43 full layers' densities were 27% off, which misses. On metals the outcome was right for 42 of 43 molecules that react on heating, and 18 of 27 that leave whole, which misses. Another 5 of its slowest cases hadn't ended. No rate was checked for a precursor of Mo, Ru or Hf, on a native oxide, or for any precursor on a layer.", "definitions": "Energies are electronic ones, in eV, with no zero-point term. A binding energy, a top and a reaction energy count from the surface and the molecule apart, and are negative where they lie lower. A reaction's top is its highest saddle, or what stands in for one, and its products may lie higher still. Its barrier is that top above the whole molecule's bound state, as it's given. No barrier was searched between that state and the gas or a path's start, so the desorption barrier is taken as the binding's size. A reaction's values are those of the site where its path was followed, and its product may lie lower at another. A table of the fastest reaction's rates takes each method's own fastest at each temperature. But on a layer each reaction's way in from the gas was followed too, and gives the top where it's the harder step. A layer's loss counts from the intact layer, with any co-reactant apart. It's that of one of the better-held molecules, so a weaker one may go sooner, and the last ones later. A method that has no value for it is given r²SCAN+rVV10's in the fates. Those and the uptakes are a freshly dosed layer's, before any co-reactant. A star marks what is bound to the surface, and ·H a molecule or ligand that has taken up a hydrogen.", "rates": {"about": "Rates are by transition-state theory, from each named method's energies on r²SCAN+rVV10's structures, with a value for each temperature. The spread is the range of the methods' logarithms. rev-vdW-DF2 and optB88-vdW are close kin, so their agreement shows little. Gases are ideal, with their translation, rigid rotation, symmetry number and spin. Calculated vibrations are r²SCAN+rVV10's harmonic ones, of the whole molecule and of the surface's light atoms that it engages. A small imaginary one counts as real, and any under 50 cm⁻¹ is raised to that. Estimated vibrations come from a rule of ours, which turns a gas's rigid motions into soft vibrations and is fitted to calculated ones, so their prefactors are only typical ones. On 919 calculated states, most of them outside that fit, it misses the free energy's thermal part by 12% on average (about 13-fold in a rate at 280 °C), and by far more with bulky ligands, so it's shifted to match a like calculated state where there is one. For a bulky precursor that is bonded or reacting on an insulator's layer, that shift instead comes from fits of ours to how tightly its structure is held, made on about 4,000 calculated states. With each face left out in turn, they miss those states' thermal part by 5% on average (about threefold in a rate at 250 °C). They're less sure in the most crowded states, and at a top that is no saddle. On a conductor's layer the same fits are used, and are less sure, since they were made on insulators. They're corrected there by half of their mean miss on the clean face, for that precursor or else for others. Every site is taken to cover 0.2 nm², to match the calculated one, to ignore its neighbours and to trap each molecule that strikes it while it's empty. Desorption follows from that by detailed balance. “At once” marks a constant over kT/h, about 10¹³ s⁻¹, where this theory fails and no spread is given. A reaction's rate is how fast an unreacted site is converted for good, if that were its only reaction. A product can fall back until its by-product leaves, or until a further step uses it up, which is assumed to take a second. Only the time that a site spends unreacted is counted, unless a reaction's note says otherwise, so a rate can exceed that step's. A layer's group that leaves as a molecule counts as lost only once it's in the gas. An H atom that splits off an arriving molecule on a metal is assumed not to return. The rate includes the wait for a molecule, so it can't exceed the collisions, and methods that all reach that limit may still differ on the barrier. Tunnelling, other conformers and a weakly bound molecule's free gliding are left out, so the spread isn't the whole error. These are single steps on an ideal face, and not rates of growth.", "celsius": [150, 250, 350], "pressures_Pa": {"precursor": 10, "inhibitor": 100, "co-reactant": 100}}, "surfaces": {"Ru(0001)": {"is": "bare Ru(0001)", "work_function_eV": {"r²SCAN+rVV10": 5.15}}, "H-terminated Si₃N₄": {"is": "β-Si₃N₄(0001) with 6.0 Si–H and 6.0 NH per nm²", "note": "The crystal's own narrow channels run straight through the slab, to its held back.", "slab's_band_edges_from_the_vacuum_eV": {"r²SCAN+rVV10": {"highest_filled": -5.17, "lowest_empty": -0.59}, "HSE06-D3(BJ)": {"highest_filled": -5.73, "lowest_empty": -0.74}}}}, "precursor_on_the_clean_surfaces": {"Ru(0001)": {"cell": "1.01 nm², 64 atoms before the gas, 3×3 k-points and 540 eV", "doubts": ["Some of these results are doubtful; see the notes after them."], "whole_molecule": {"held_by": "10 bonds between its C and the face's Ru, 3 bonds between its Ru and the face's Ru and 1 bond between its O and the face's Ru", "shortest_distances_Å": {"its C to the face's Ru": 2.0, "its Ru to the face's Ru": 2.66, "its O to the face's Ru": 2.19}, "its_most_stretched_bond": "Ru–C, by 61%", "bader_charge_of_the_bound_molecule_e": -1.39, "binding_energy_eV": {"r²SCAN+rVV10": -4.17, "rev-vdW-DF2": -3.54, "optB88-vdW": -3.2, "spread": "0.97 eV (23%)"}, "vibrations": "calculated", "desorption": {"log10_rate_constant_per_second": {"r²SCAN+rVV10": [-32.3, -22.5], "rev-vdW-DF2": [-24.7, -16.3, -10.7], "optB88-vdW": [-20.7, -13.1, -8.0]}}}, "fastest_reaction_by_r²SCAN+rVV10_at_250_C": {"equation": "Ru(tmm)(CO)₃ → C₇H₅O₃Ru* + H*, by C–H scission", "doubts": ["Its top is the highest structure on the lowest way through all that DFT's search calculated, and may be no true saddle.", "Some of these results are doubtful; see the notes after them."], "sort": "scission of one of its C–H bonds", "lengths_at_its_top_Å": {"C–H, parting": 1.57}, "bader_charge_of_the_gas's_atoms_at_its_end_e": -1.74, "reaction_energy_eV": {"r²SCAN+rVV10": -4.55, "rev-vdW-DF2": -3.88, "optB88-vdW": -3.49, "spread": "1.06 eV (23%)"}, "vibrations": "calculated", "notes_on_the_results": {"doubts": ["An approximate top stands in for its transition state, so its rate is rough."]}}, "other_reactions": [{"equation": "Ru(tmm)(CO)₃ → Ru(tmm)(CO)₂* + CO*", "doubts": ["Some of these results are doubtful; see the notes after them."], "r²SCAN+rVV10": {"reaction_energy_eV": -4.26}, "notes_on_the_results": {"doubts": ["At 250 °C its product mostly falls back.", "Its top has no imaginary vibration among the atoms that were moved, so it's very flat, or needs more of the face to move.", "Its reaction energy is that of a lower form of the product, to which no way was calculated."]}}], "notes_on_the_results": {"doubts": ["The bound molecule has a bond far longer than in the gas (Ru–C, by 61%), so it's only loosely called whole. Its binding, and the barriers that count from it, are those of a molecule that has already opened or partly come apart."]}}, "H-terminated Si₃N₄": {"cell": "1.50 nm², 141 atoms before the gas, 1×1 k-points and 540 eV", "whole_molecule": {"held_by": "no bond or hydrogen bond, going by distances", "shortest_distances_Å": {"its C to the face's H": 2.5}, "bader_charge_of_the_bound_molecule_e": -0.02, "binding_energy_eV": {"r²SCAN+rVV10": -0.53, "rev-vdW-DF2": -0.46, "optB88-vdW": -0.65, "HSE06-D3(BJ)": -0.63, "ωB97M-V": -0.59, "spread": "0.19 eV (36%)"}, "vibrations": "calculated", "desorption": {"log10_rate_constant_per_second": {"r²SCAN+rVV10": [11.9, "at once"], "rev-vdW-DF2": [12.7, "at once", "at once"], "optB88-vdW": [10.5, 11.8, 12.6], "HSE06-D3(BJ)": [10.8, 12.0, 12.8], "ωB97M-V": [11.2, 12.3, 13.1]}}}, "fastest_reaction_by_r²SCAN+rVV10_at_250_C": {"equation": "Ru(tmm)(CO)₃ → Ru(tmm)(CO)₂* + CO", "doubts": ["Some of these results are doubtful; see the notes after them."], "sort": "loss of its CO to the gas", "lengths_at_its_top_Å": {"Ru–C, parting": 5.18, "Ru–N, forming": 3.01}, "vibrations": "calculated and estimated", "notes_on_the_results": {"doubts": ["A constrained structure stands in for its transition state, so its rate is rough."]}}, "other_reactions": [{"equation": "Si–H* + Ru(tmm)(CO)₃ → Si–Ru(CO)₃(tmm·H)*", "doubts": ["Some of these results are doubtful; see the notes after them."], "r²SCAN+rVV10": {"reaction_energy_eV": -0.53}, "notes_on_the_results": {"doubts": ["Its top is a constrained structure, and no saddle.", "Its reaction energy is that of a lower form of the product, to which no way was calculated."]}}, {"equation": "N–H* + Ru(tmm)(CO)₃ → N–Ru(CO)₃(tmm·H)*", "doubts": ["Some of these results are doubtful; see the notes after them."], "r²SCAN+rVV10": {"reaction_energy_eV": 0.23}, "notes_on_the_results": {"doubts": ["Its reaction energy is that of a lower form of the product, to which no way was calculated."]}}]}}, "inhibitor_on_the_clean_surfaces": {"Ru(0001)": {"cell": "1.01 nm², 64 atoms before the gas, 3×3 k-points and 510 eV", "whole_molecule": {"held_by": "1 bond between its N and the face's Ru", "shortest_distances_Å": {"its N to the face's Ru": 2.35}, "its_most_stretched_bond": "Si–N, by 5%", "bader_charge_of_the_bound_molecule_e": 0.03, "binding_energy_eV": {"r²SCAN+rVV10": -1.45, "rev-vdW-DF2": -1.1, "optB88-vdW": -1.15, "spread": "0.35 eV (24%)"}, "vibrations": "calculated", "desorption": {"log10_prefactor_per_second_at_250_C": 18.7, "log10_rate_constant_per_second": {"r²SCAN+rVV10": [1.7, 5.0, 7.2], "rev-vdW-DF2": [5.9, 8.4, 10.0], "optB88-vdW": [5.3, 7.9, 9.6], "spread": [4.2, 3.4, 2.8]}}}, "fastest_reaction_by_r²SCAN+rVV10_at_250_C": {"equation": "SiMe₃(NMe₂) → C₅H₁₄NSi* + H*, by C–H scission", "doubts": ["Some of these results are doubtful; see the notes after them."], "sort": "scission of one of its C–H bonds", "lengths_at_its_top_Å": {"C–H, parting": 1.45}, "bader_charge_of_the_gas's_atoms_at_its_end_e": -0.6, "reaction_energy_eV": {"r²SCAN+rVV10": -2.25, "rev-vdW-DF2": -1.81, "optB88-vdW": -1.68, "spread": "0.57 eV (25%)"}, "vibrations": "calculated", "log10_prefactor_per_second_at_250_C": 12.0, "notes_on_the_results": {"doubts": ["Its reaction energy is that of a lower form of the product, to which no way was calculated."]}}, "other_reactions": [{"equation": "SiMe₃(NMe₂) → SiMe₃* + NMe₂*", "doubts": ["Some of these results are doubtful; see the notes after them."], "r²SCAN+rVV10": {"reaction_energy_eV": -2.14}, "notes_on_the_results": {"doubts": ["No path was found.", "On its path the molecule comes near its periodic image, so the values include that contact.", "Its reaction energy is that of a lower form of the product, to which no way was calculated."]}}]}, "H-terminated Si₃N₄": {"cell": "1.50 nm², 141 atoms before the gas, 1×1 k-points and 510 eV", "whole_molecule": {"held_by": "no bond or hydrogen bond, going by distances", "shortest_distances_Å": {"its H to the face's H": 2.09}, "bader_charge_of_the_bound_molecule_e": 0.0, "binding_energy_eV": {"r²SCAN+rVV10": -0.56, "rev-vdW-DF2": -0.53, "optB88-vdW": -0.72, "HSE06-D3(BJ)": -0.69, "ωB97M-V": -0.66, "spread": "0.19 eV (34%)"}, "vibrations": "calculated", "desorption": {"log10_rate_constant_per_second": {"r²SCAN+rVV10": [12.2, "at once", "at once"], "rev-vdW-DF2": [12.6, "at once", "at once"], "optB88-vdW": [10.3, 11.8, 12.7], "HSE06-D3(BJ)": [10.7, 12.0], "ωB97M-V": [11.0, 12.3, "at once"]}}}, "fastest_reaction_by_r²SCAN+rVV10_at_250_C": {"equation": "Si–H* + SiMe₃(NMe₂) → Si–NMe₂* + SiHMe₃", "sort": "a swap of its NMe₂ for the hydrogen of the face's Si–H", "lengths_at_its_top_Å": {"Si–H, parting": 2.1, "Si–N, forming": 1.93}, "reaction_energy_with_the_by_product_in_the_gas_eV": {"r²SCAN+rVV10": -0.19, "rev-vdW-DF2": -0.13, "optB88-vdW": -0.18, "HSE06-D3(BJ)": -0.23, "ωB97M-V": -0.24, "spread": "0.11 eV (58%)"}, "desorption_barrier_of_the_by_product_eV": {"r²SCAN+rVV10": 0.41, "rev-vdW-DF2": 0.37, "optB88-vdW": 0.52, "HSE06-D3(BJ)": 0.51, "ωB97M-V": 0.5, "spread": "0.15 eV (37%)"}, "vibrations": "calculated and estimated", "log10_prefactor_per_second_at_250_C": 10.3}, "other_reactions": [{"equation": "N–H* + SiMe₃(NMe₂) → N–SiMe₃* + HNMe₂", "r²SCAN+rVV10": {"reaction_energy_with_the_by_product_in_the_gas_eV": 0.3}}, {"equation": "Si–H* + SiMe₃(NMe₂) → Si–SiMe₃* + HNMe₂", "r²SCAN+rVV10": {"reaction_energy_with_the_by_product_in_the_gas_eV": 0.57}}]}}, "inhibitor_layers": {"Ru(0001)": {"form": "a layer of SiC₅H₁₄N from SiMe₃(NMe₂), held by C–Ru and N–Ru bonds (SiMe₃(NMe₂) → SiC₅H₁₄N* + ½ H₂)", "molecules_in_the_cell": 3, "molecules_per_nm2": 1.9, "height_Å": 5.4, "bonds_to_the_face": {"C–Ru": {"for_each_molecule": 3.0, "mean_Å": 2.33}, "N–Ru": {"for_each_molecule": 1.0, "mean_Å": 2.34}}, "share_of_the_face_hidden_from_above": 0.8, "widest_opening_from_above_Å": 1.8, "widest_opening_with_one_missing_Å": 7.6, "energy_of_adding_the_first_eV": {"r²SCAN+rVV10": -1.65, "rev-vdW-DF2": -1.35, "optB88-vdW": -1.29, "spread": "0.36 eV (22%)"}, "loss_by_heat": {"equation": "C₅H₁₄NSi* → CH₂* + C₄H₁₂NSi*", "doubts": ["Only the scission of one of each molecule's Si–C bonds was searched. Its other bonds may part far sooner.", "Some of these results are doubtful; see the notes after them."], "reaction_energy_eV": {"r²SCAN+rVV10": -0.73, "rev-vdW-DF2": -0.68, "optB88-vdW": -0.59, "spread": "0.14 eV (19%)"}, "vibrations": "calculated and estimated", "log10_rate_of_crossing_its_top_per_molecule_per_second": {"r²SCAN+rVV10": [10.1, 10.6, 11.0], "rev-vdW-DF2": [10.3, 10.8, 11.1], "optB88-vdW": [9.4, 10.1, 10.5], "spread": [0.9, 0.7, 0.6]}, "notes_on_the_results": {"doubts": ["By r²SCAN+rVV10 at 250 °C its product mostly falls back, so its rate of crossing is an upper limit on its decomposing by this path.", "Another proposed path, which might be lower, came to nothing in DFT.", "In C₅H₁₄NSi* → CH₂* + C₄H₁₂NSi* nothing was followed to the gas. Its products were reached by no joined path, and may still lie far above their lowest places. So the molecule may decompose nearly as fast as it crosses that top.", "Its reaction energy is that of a lower form of the product, to which no way was calculated."]}}, "loss_by_H₂": {"equation": "C₅H₁₄NSi* + H₂ → SiMe₃(NMe₂) + H*", "doubts": ["Some of these results are doubtful; see the notes after them."], "reaction_energy_with_the_by_product_in_the_gas_eV": {"r²SCAN+rVV10": 0.61, "rev-vdW-DF2": 0.45, "optB88-vdW": 0.54, "spread": "0.16 eV (26%)"}, "vibrations": "calculated", "log10_rate_per_molecule_per_second": {"r²SCAN+rVV10": [-1.6, 2.5, 4.5], "rev-vdW-DF2": [1.6, 3.6, 3.9], "optB88-vdW": [2.0, 3.4, 3.5], "spread": [3.6, 1.1, 1.0]}, "notes_on_the_results": {"doubts": ["Its path passes through a minimum at -1.14 eV in r²SCAN+rVV10, and its rate includes the wait there, with another state's vibrations standing in for that minimum's.", "This is of H₂'s binding. The face has rearranged under the bound molecule, in that 2 of its Ru–C and 1 of its Ru–H bonds parted. The binding includes that, and no barrier to it was searched for.", "This is of H₂'s binding. The bound molecule has a bond far longer than in the gas (H–H, by 31%), so it's only loosely called whole.", "The layer is crowded, in that its weakest molecule gains 0.4 eV less than a lone one in r²SCAN+rVV10. Any one molecule's loss can relieve that, so a fast loss may only thin the layer."]}}}, "H-terminated Si₃N₄": {"no_layer": "No layer was built, since by r²SCAN+rVV10 the whole molecule leaves within a second even at 100 °C, and no reaction that was found would leave a lasting product within an hour at 1 kPa and up to 400 °C."}}, "precursor_on_a_full_layer": {"Ru(0001)": {"note": "These take the layer as given, though r²SCAN+rVV10 doesn't show it to stay at 150 or 250 or 350 °C.", "cell": "1.57 nm², with 163 atoms in the slab and its layer, 2×2 k-points and a cutoff of 540 eV", "not_searched": ["No attack on the inhibitor was searched, since none of the usual sorts suits it and this precursor."], "whole_molecule": {"held_by": "no bond or hydrogen bond, going by distances", "shortest_distances_Å": {"its O to an inhibitor's H": 2.4}, "height_of_its_Ru_above_the_undisturbed_layer's_highest_heavy_atom_Å": 2.3, "bader_charge_of_the_bound_molecule_e": -0.02, "binding_energy_eV": {"r²SCAN+rVV10": -0.45, "rev-vdW-DF2": -0.33, "optB88-vdW": -0.55, "spread": "0.22 eV (49%)"}, "vibrations": "estimated", "desorption": {"log10_rate_constant_per_second": {"r²SCAN+rVV10": ["at once", "at once", "at once"], "rev-vdW-DF2": ["at once", "at once", "at once"], "optB88-vdW": [12.3, "at once", "at once"]}}}, "notes_on_the_results": {"doubts": ["The whole precursor binds more strongly once it has entered between the inhibitors, which is listed as a reaction."]}}}, "precursor_on_a_layer_with_one_molecule_missing": {"Ru(0001)": {"note": "These take the layer as given, though r²SCAN+rVV10 doesn't show it to stay at 150 or 250 or 350 °C.", "cell": "1.57 nm², with 142 atoms in the slab and its layer, 2×2 k-points and a cutoff of 540 eV", "not_searched": ["No further reaction was searched, since in the learned potential the precursor reacts freely with the face itself."], "whole_molecule": {"held_by": "bonding of its C to the face's Ru, bonding of its Ru to the face's Ru and bonding of its O to the face's Ru", "shortest_distances_Å": {"its Ru to the face's Ru": 2.62, "its C to the face's Ru": 1.95}, "height_of_its_Ru_above_the_undisturbed_layer's_highest_heavy_atom_Å": -2.3, "bader_charge_of_the_bound_molecule_e": -1.38, "binding_energy_eV": {"r²SCAN+rVV10": -3.9, "rev-vdW-DF2": -3.33, "optB88-vdW": -3.19, "spread": "0.71 eV (18%)"}, "vibrations": "estimated", "desorption": {"log10_prefactor_per_second_at_250_C": 19.0, "log10_rate_constant_per_second": {"r²SCAN+rVV10": [-27.3, -18.4, -12.4], "rev-vdW-DF2": [-20.4, -7.8], "optB88-vdW": [-18.8, -11.6, -6.7]}}}, "fastest_reaction_by_r²SCAN+rVV10_at_250_C": {"equation": "Ru(tmm)(CO)₃ → Ru(tmm)(CO)₂* + CO*", "doubts": ["Some of these results are doubtful; see the notes after them."], "sort": "scission of its Ru–CO bond", "reaction_energy_eV": {"r²SCAN+rVV10": -3.65, "rev-vdW-DF2": -2.98, "optB88-vdW": -2.99, "spread": "0.67 eV (18%)"}, "vibrations": "estimated", "notes_on_the_results": {"doubts": ["Its energy rises all the way to its products, with no transition state. By r²SCAN+rVV10 at 250 °C its product mostly falls back, so its rate rests on the assumed further step, and would be higher if that is quicker, as when its parts move apart on the metal or one of them desorbs."]}}}}, "comparison": {"about": "These are calculated steps on ideal slabs, and no forecast of whether or where a film grows, even where the methods agree. A rule that we built on such steps called 22 of 50 published cases of selective deposition rightly (44%), where always saying “no selectivity” gets 25. What follows comes from the same states as the rates above. The precursor's uptake is how often an empty site gains it for at least a second. Where the bound molecule stays that long, every collision is assumed to count, less any that a calculated saddle before that state turns back. Otherwise it's the collisions times the chance of its likeliest reaction that leaves its central atom there. It has a range where a product can fall back or carry that atom off, or where the whole molecule, if it ignored its neighbours, would fill most sites but leaves within a second, as the further step that uses that state up takes a second or no time. Where r²SCAN+rVV10 has a by-product leave within that second, its calculated exit is the further step, and gives no range. By our own criterion the inhibitor stays where a lone molecule takes the layer's form within 100 s at 100 Pa, and then can't return to the gas within a second. A form that loses an H to a metal, or an acidic one to a bare metallic nitride's N or a metal's adsorbed O (whose hop to the metal is assumed), stays instead unless it's over 0.2 eV uphill in free energy, with that H adsorbed or gone as H₂ at 0.1 Pa, and always where we lack the H's energy. The layer is then taken to be complete, unless heat removes one of its molecules, or takes one over the top of a scission on a metal (other than a β hydrogen's), within a second, which may only thin it, and the precursor then has no rate. Nor has it where a form that wouldn't last crosses such a top, or loses one of two fragments other than H, sooner than it returns to the gas. Otherwise, where no form stays the surface is taken to be clean, though a few molecules may still break there, and where only another form does, whose layer wasn't calculated, the precursor has no rate. A layer is full by our own cut-off on what a further molecule gains, and a missing molecule's site is as it was before the inhibitor came. Further bonds, cross-links and reactions of a molecule's leftover ligands are left out, and only a few sorts of loss were searched. A form that has given off a by-product is assumed not to return, though on a hydroxylated oxide it might, by taking a neighbouring OH's proton.", "the_inhibitor's_fate": {"Ru(0001)": {"note": "These leave out a possible way of decomposing, which wasn't searched.", "r²SCAN+rVV10": ["thins or decomposes", "thins or decomposes", "thins or decomposes"], "rev-vdW-DF2": ["thins or decomposes", "thins or decomposes", "thins or decomposes"], "optB88-vdW": ["thins or decomposes", "thins or decomposes", "thins or decomposes"]}, "H-terminated Si₃N₄": {"r²SCAN+rVV10": ["reacts too slowly to stay", "reacts too slowly to stay", "reacts too slowly to stay"], "rev-vdW-DF2": ["reacts too slowly to stay", "reacts too slowly to stay", "reacts too slowly to stay"], "optB88-vdW": ["reacts too slowly to stay", "reacts too slowly to stay", "reacts too slowly to stay"], "HSE06-D3(BJ)": ["reacts too slowly to stay", "reacts too slowly to stay", "reacts too slowly to stay"], "ωB97M-V": ["reacts too slowly to stay", "reacts too slowly to stay", "reacts too slowly to stay"]}}, "log10_of_the_precursor's_uptake_on_Ru(0001)_over_that_on_H-terminated Si₃N₄": {"without the inhibitor": {"rev-vdW-DF2": [20.5, 17.5, 15.4], "optB88-vdW": [17.9, 15.3, 13.6]}}, "at_250_C": {"the inhibitor": "By r²SCAN+rVV10, on Ru(0001) the inhibitor thins or decomposes, and on H-terminated Si₃N₄ it reacts too slowly to stay. On Ru(0001) heat breaks up a better-held molecule of the layer in very roughly 10^-11 s (C₅H₁₄NSi* → CH₂* + C₄H₁₂NSi*, -0.7 eV), though its fragments may rejoin. What that leaves can differ from the calculated gap. On Ru(0001) H₂ removes a better-held molecule of the layer in about 10^-3 s (C₅H₁₄NSi* + H₂ → SiMe₃(NMe₂) + H*, +0.6 eV), which may only thin it, as it's crowded. What that leaves can differ from the calculated gap.", "without the inhibitor": "By r²SCAN+rVV10, on Ru(0001) the precursor binds by 4.2 eV and stays, and is assumed to be taken up at every collision, which is an upper limit, as any barrier on its way in is left out. On Ru(0001) its bound state already has a bond far longer than in the gas, and so is partly reacted. On H-terminated Si₃N₄ the precursor is taken up by reacting (Ru(tmm)(CO)₃ → Ru(tmm)(CO)₂* + CO), at under 10^-10 s⁻¹. On H-terminated Si₃N₄ the top is no saddle, so the rate is rough. Its calculated uptake is at least tenfold faster on Ru(0001) by all 3 methods."}}, "run_times": {"about": "Measured hours of all the calculations that this pair draws on, most of which other records share. A card is a GPU.", "programs": ["dft", "dft", "PET-MAD-S 1.6.0", "dft-python", "simple-dftd3 1.7"], "r²SCAN+rVV10": {"core_hours": 1863.65}, "rev-vdW-DF2": {"core_hours": 165.2}, "optB88-vdW": {"core_hours": 174.34}, "HSE06-D3(BJ)": {"core_hours": 34.4, "card_hours": 0.01}, "ωB97M-V": {"core_hours": 128.65, "card_hours": 0.01}, "searches, and other runs": {"core_hours": 672.64, "card_hours": 0.27}}}